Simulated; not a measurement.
{"formula": "Ca2PtAu3Ga4", "space_group": "P-4m2", "property": "electric field gradients and quadrupole couplings", "method": {"name": "r²SCAN", "program": "dft", "known_error": "These runs use's own PAW data, which differ from the ground state's."}, "notes": ["The gradients are for atoms at rest. Vzz is the tensor's principal value of largest size. A coupling is the size of eQVzz/h, for the isotope's tabulated quadrupole moment Q (Stone, IAEA, INDC(NDS)-0833, 2021). A site's number counts its element's sites in the structure's order.", "Spin–orbit coupling is left out, which can move the gradients at and beside Pt and Au. In our tests it moved some heavy elements' by next to nothing, and Bi's in Bi₂Se₃ by over half."], "caution": "Some of these results are doubtful; see the notes after them.", "structure": {"cell": {"a": 4.281, "c": 10.806}, "sites": [["Ca", "2g", 0, 0.5, 0.2468], ["Pt", "1a", 0, 0, 0], ["Au", "1b", 0.5, 0.5, 0], ["Au", "2g", 0, 0.5, 0.6396], ["Ga", "1c", 0.5, 0.5, 0.5], ["Ga", "1d", 0, 0, 0.5], ["Ga", "2g", 0, 0.5, 0.8725]], "relaxed_in": "r²SCAN", "starting_structure": "a calculated one from the Alexandria database"}, "values": {"sites": {"Ca": {"Vzz_1e21_V_per_m2": 0.78, "asymmetry": 0.33, "isotope": "43Ca", "quadrupole_coupling_size_MHz": 0.767, "highest_NQR_line_MHz": 0.162}, "Pt": {"Vzz_1e21_V_per_m2": null}, "Au1": {"Vzz_1e21_V_per_m2": 10.8, "asymmetry": 0.0, "Vzz_axis": "along c", "isotope": "197Au", "quadrupole_coupling_size_MHz": 143, "highest_NQR_line_MHz": 71.7}, "Au2": {"Vzz_1e21_V_per_m2": -6.0, "asymmetry": 0.19, "Vzz_axis": "along c (towards a neighbouring Ga)", "isotope": "197Au", "quadrupole_coupling_size_MHz": 79.4, "highest_NQR_line_MHz": 39.9}, "Ga1": {"Vzz_1e21_V_per_m2": -3.86, "asymmetry": 0.0, "isotope": "69Ga", "quadrupole_coupling_size_MHz": 16.0, "highest_NQR_line_MHz": 7.98}, "Ga2": {"Vzz_1e21_V_per_m2": -3.87, "asymmetry": 0.0, "isotope": "69Ga", "quadrupole_coupling_size_MHz": 16.0, "highest_NQR_line_MHz": 7.99}, "Ga3": {"Vzz_1e21_V_per_m2": 3.0, "asymmetry": 0.61, "isotope": "69Ga", "quadrupole_coupling_size_MHz": 12.4, "highest_NQR_line_MHz": 6.58}}}, "ground_state": {"method": "r²SCAN", "program": "dft", "energy_above_hull_meV_per_atom": 21, "magnetic_order": "none"}, "notes_on_the_results": {"notes": ["In 10²¹ V/m², Vzz comes out as +2.67 (asymmetry 0.00) at Pt. That isn't given as a value, since it changes much with the k-points.", "At Au1, a coarser mesh of k-points changes the gradient by 6%.", "By Löwdin's projections in the DFT code, Au1's d orbitals hold 9.58 electrons, and dxy + dx²−y² − (dxz + dyz)/2 − dz² is −0.01, with z along the axis of Vzz; Au2's d orbitals hold 9.56 electrons, and dxy + dx²−y² − (dxz + dyz)/2 − dz² is 0.00, with z along the axis of Vzz. These counts move charge from anions to cations, so they compare only between sites with like neighbours, and to about 0.03 electron. A positive imbalance makes Vzz more positive, but uneven p orbitals, which aren't counted, often outweigh it.", "The gradient at Au1 and Au2 is less sure than the known error says. Those of linear gold(I) were 11 to 38% too small, and those of square-planar gold(III) up to 1.9 mm/s off, most of all where the measured one is near zero.", "At Ca, Ga1, Ga2 and Ga3, a coarser mesh of k-points may change the gradient by up to a quarter, or by 0.04 × 10²¹ V/m² where it is small."]}, "run_times": {"this_property": ["r²SCAN single point with electric field gradients (10 atoms, 1,960 k-points): 3.9 min on 4 vCPUs (Intel Xeon).", "r²SCAN single point with electric field gradients on a coarser k-mesh as a check (10 atoms, 968 k-points): 36 s on 4 vCPUs (Intel Xeon).", "r²SCAN single point (10 atoms, 432 k-points): 35 s on 4 vCPUs (AMD EPYC).", "Together these used 20 vCPU-minutes."]}}